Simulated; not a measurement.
{"formula": "WNi5Rh2", "space_group": "C2/m", "property": "relaxed structure and formation energy", "method": {"name": "r²SCAN", "program": "dft", "known_error": "On magnetic metals in our tests, it missed measured formation enthalpies by 0.08 eV per atom and volumes by 2% on average. Its competing phases and elements may have used any of our builds. Put on one zero, their energies agreed within 0.13 meV per atom in nine of ten, but about one magnetic run in fifty ended in another state."}, "notes": ["A learned potential took the relaxation's first steps, and DFT finished it. No distortion of lower symmetry was looked for, except any that an order of spins or orbitals brings, so the crystal may be unstable against one.", "The values with spin–orbit coupling rest on a further run, with no atom moved and the spins started along c. All the others leave it out.", "The hull is built from a list of measured and predicted phases of these elements, in the same method. Most of those were relaxed by a learned potential and then loosely by DFT, which in a few left the potential's cell as it was.", "In our tests the cohesive energies of 22 transition metals missed by 0.4 eV per atom on average, and a compound carries its elements' errors in proportion.", "The states at the Fermi level are averaged over about 0.1 eV.", "A label such as Ni1 counts that element's sites, in the structure's order.", "The formation energy is relative to bcc W, ferromagnetic fcc Ni and fcc Rh.", "Our list of phases has no other structure of this formula, so none was compared.", "r²SCAN can give a metal moments that are too large, or that the real one lacks, and can choose the wrong order."], "caution": "Some of these results are doubtful; see the notes after them.", "structure": {"cell": {"a": 8.188, "b": 3.607, "c": 7.278, "beta": 116.36}, "sites": [["W", "2a", 0, 0, 0], ["Ni", "2c", 0, 0, 0.5], ["Ni", "4i", 0.2483, 0, 0.8707], ["Ni", "4i", 0.2533, 0, 0.3804], ["Rh", "4i", 0.4991, 0, 0.7495]], "relaxed_in": "r²SCAN", "before_relaxation": {"source": "a calculated one from the Alexandria database", "space_group": "C2/m", "cell": {"a": 8.247, "b": 3.658, "c": 7.359, "beta": 116.5}, "sites": [["W", "2a", 0, 0, 0], ["Ni", "2c", 0, 0, 0.5], ["Ni", "4i", 0.2488, 0, 0.8721], ["Ni", "4i", 0.2527, 0, 0.3779], ["Rh", "4i", 0.4991, 0, 0.7495]]}}, "values": {"formation_energy_eV_per_atom": -0.019, "energy_above_hull_meV_per_atom": 95, "cohesive_energy_eV_per_atom": 5.28, "band_gap_eV": 0.0, "states_at_fermi_level_per_eV_per_atom": 0.94, "unenhanced_sommerfeld_coefficient_mJ_per_K2_per_mol_of_atoms": 2.21, "density_g_per_cm3": 11.78, "volume_Å3_per_atom": 12.04, "magnetic_order": "antiferromagnetic", "kind_of_order_is_decided_in_this_method": false, "net_moment_μB_per_formula_unit": 0.0, "formation_energy_with_spin_orbit_eV_per_atom": -0.017, "band_gap_with_spin_orbit_eV": 0.0, "states_at_fermi_level_with_spin_orbit_per_eV_per_atom": 0.95, "dimensions_of_bonding": 3, "is_polar": false, "nearest_neighbours_Å": {"Ni–Ni": 2.52, "Ni–Rh": 2.54, "W–Rh": 2.56}, "neighbours": {"W": "4 Rh at 2.56 Å and 8 Ni (4 at 2.58, 2 at 2.59 and 2 at 2.62 Å) [cuboctahedron]", "Ni1": "8 Ni (6 at 2.56 and 2 at 2.58 Å) and 4 Rh at 2.56 Å [cuboctahedron]", "Ni2": "5 Ni (3 at 2.56 and 2 at 2.60 Å), 4 Rh (3 at 2.57 and 1 at 2.62 Å) and 3 W (2 at 2.58 and 1 at 2.59 Å) [cuboctahedron]", "Ni3": "7 Ni (2 at 2.52, 4 at 2.56 and 1 at 2.58 Å), 4 Rh (1 at 2.54, 2 at 2.58 and 1 at 2.59 Å) and 1 W at 2.62 Å [cuboctahedron]", "Rh": "10 Ni at 2.54 to 2.62 Å and 2 W at 2.56 Å [cuboctahedron]"}, "shortest_distances_of_other_pairs_Å": {"W–W": 3.61, "Rh–Rh": 3.61}, "lowest_mixture_of_other_formulas": [{"formula": "WNiRh2", "space_group": "Pmmn", "share_of_atoms": 0.5, "formation_energy_eV_per_atom": -0.228, "structure_is_from": "Alexandria"}, {"formula": "Ni", "share_of_atoms": 0.5}], "energy_above_that_mixture_meV_per_atom": 95}, "notes_on_the_results": {"notes": ["The magnetic order is undecided, since the lowest states are too close to rank with confidence."]}, "run_times": {"relaxation_and_ground_state": ["The learned potential PET-OMat, first guess at the structure, which DFT may not use (8 atoms): 8 s on 4 vCPUs (AMD EPYC).", "r²SCAN single point, 2 runs (8 atoms): 19 s (480 k-points, light settings) and 24 s (98 k-points, spin-polarised) on 4 vCPUs (Intel Xeon).", "r²SCAN single point, 27 runs (spin-polarised): from 8 s (8 atoms, 480 k-points, light settings) to 50 s (16 atoms, 288 k-points, light settings) on 16 vCPUs, summing to 9.2 min.", "r²SCAN relaxation, 2 runs (spin-polarised, 5 steps): 16 s (8 atoms, 400 k-points) and 45 s (16 atoms, 480 k-points) on 16 vCPUs (AMD EPYC).", "r²SCAN single point, 12 runs (16 atoms, spin-polarised): from 45 s to 2.4 min (both of those: 240 k-points, light settings) on 16 vCPUs, summing to 17 min.", "r²SCAN single point (16 atoms, 288 k-points, spin-polarised, light settings): 2.3 min on 32 vCPUs (AMD EPYC).", "r²SCAN single point, with its SCF unconverged (16 atoms, 288 k-points, spin-polarised, light settings): 3.1 min on 16 vCPUs (AMD EPYC).", "r²SCAN relaxation (16 atoms, 210 k-points, spin-polarised, 6 steps): 4.9 min on 16 vCPUs (AMD EPYC).", "r²SCAN single point with band energies (16 atoms, 480 k-points, bands at 333 k-points, spin-polarised): 69 s on 16 vCPUs (AMD EPYC).", "r²SCAN single point with density of states (16 atoms, 120 k-points, 960-point k-mesh for the density of states, spin-polarised): 56 s on 16 vCPUs (Intel Xeon).", "r²SCAN+SOC single point with density of states (16 atoms, 120 k-points, 960-point k-mesh for the density of states): 2.1 min on 16 vCPUs (AMD EPYC).", "Together these used 12 vCPU-hours."]}}